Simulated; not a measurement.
{"property": "binding of a point defect to a dislocation", "host": "ZnO", "host_structure": "wurtzite", "dislocation": "perfect basal screw dislocation", "burgers_vector": "1/3⟨11-20⟩, 3.24 Å long", "line": "⟨11-20⟩", "form": "shuffle set, in the middle of a six-membered ring (rings as seen along the line)", "defect": "interstitial Ag", "series": ["Interstitials at the perfect basal screw dislocation (shuffle set) in ZnO, by defect", "Interstitial Ag at the dislocations of ZnO, by dislocation"], "definition": "The defect's energy in the perfect crystal less that at its best place found at the core, each over the same cell without it, so that a positive value means attraction. The defect is defined by the atoms added and removed, and may take any shape. The main value has the Fermi level at the middle of each method's own gap, and on each side the charge that HSE06 makes stable there, among those found. The cores' own bands keep their filling.", "cell": "A periodic cell of 576 atoms, 12.9 Å long along the line, has two straight dislocations of opposite sign. Each lies 16 Å from the nearest other, and the cell was strained to cancel its mean stress, except along the line. They were begun undissociated, and the cell is too small for widely split partials. One dislocation takes the defect.", "method": "Plane-wave PAW DFT in our DFT code, at 0 K, with no vibrations or spin–orbit coupling. Every run has a cutoff of 330 eV (the middle of its fade, and below the program's default for many elements) and Gaussian smearing of 0.01 eV. r²SCAN relaxed the structures, at its own lattice. The values in HSE06 and a dielectric-dependent r²SCAN hybrid (23.0% exact exchange, which is 1/ε∞ in r²SCAN) are single points on those. Each supercell's energy follows our DFT code's search for lower electronic states, magnetic ones included. The reference is a perfect supercell of 576 atoms with the same length along the line. Forces are under 0.02 eV/Å, at the k-point (¼, ¼, ¼). Charged cells have Kumagai and Oba's correction, with r²SCAN's static permittivity (a mean of 9.1), and the two cells are aligned by the potential at the atoms farthest from the cores. A charge counts only where our own test finds its carriers bound to the defect, and not spread through the cell or along a core. A carrier that only a hybrid's own relaxation would trap is missed.", "search": "At the core the learned potential PET-MAD made 96 relaxations, from unlike hollows and other places and from random leaps. At each charge of the main search another learned potential relaxed 76 starts. In 48 more in all, the interstitial had changed places with a near atom. DFT relaxed 9 structures: the lowest of those, and at other charges its own lowest. The perfect crystal was searched likewise, with 9 in DFT.", "known_errors": "This kind of calculation missed its small check against measurements. In Si, r²SCAN binds neutral O 44% and neutral B 90% more strongly than measured, and neutral Au 53% more weakly, though measurements average over sites. A weaker check of sites, mostly against images of nitride alloys, passed with 9 of 10: in eight cases in GaN, AlN and diamond (four from one experiment) r²SCAN puts the solute on the observed side of the core, as its size alone would, and in GaN it picks the dislocation that gathers more Al, but not the one that gathers more Mg. Binding energies in other hosts, and the charge levels, are unchecked. In 15 repeats, a cell with 1.8 times the atoms changed r²SCAN's binding by 0.025 eV (3%) on average, and by up to 0.08 eV (20%) for a charged dopant in GaAs. In 5, a longer line changed it by 0.016 eV (1%) on average. In 29 random cases, two searches from different seeds, one twice as wide and neither with exchanges of atoms, gave main values within 0.05 eV in 25. For a vacancy and an interstitial in SiC they differed by 0.6 and 0.7 eV (19 and 66%). In 6 cases the energy at some charge differed by over 0.1 eV, so the other charges and the levels are less sure. On 67 bindings in 14 semiconductors, r²SCAN in VASP differed by 0.024 eV (2%) on average, and at most by 0.18 eV (43%), for Cu in InP. That leaves out five in which VASP ended in another spin state, and those in which it gave no value. In 58 tests of r²SCAN, PBEsol and RPBE on small cells, these settings gave forces within 0.5% of those at 600 eV with the default cores.", "charge": {"at_the_core": 1, "in_the_perfect_crystal": 1}, "binding_energy_eV": {"r²SCAN": 1.11, "HSE06": 1.12, "dielectric-dependent r²SCAN hybrid": 1.18}, "agreement": "All find attraction. They span 0.07 eV, or 6% of their mean size.", "by_charge": {"+3": {"r²SCAN at the core": "leaves holes in a band", "r²SCAN in the perfect crystal": "leaves holes in a band"}, "+1": {"r²SCAN at the core": "2 O + 1 Zn at 2.04–2.45 Å, 0.0 μB", "r²SCAN in the perfect crystal": "5 O + 3 Zn at 2.12–2.62 Å, 0.0 μB", "binding_eV": {"r²SCAN": 1.11, "HSE06": 1.12}}, "0": {"r²SCAN at the core": "leaves electrons in a band", "r²SCAN in the perfect crystal": "leaves electrons in a band"}, "−1": {"r²SCAN at the core": "not calculated", "r²SCAN in the perfect crystal": "leaves electrons in a band"}}, "charge_levels": {"about": "Transitions between the charges that count, in eV above the perfect crystal's valence edge, so with no shallow, hydrogen-like ones. HSE06 has only the charges that r²SCAN makes stable, or nearly so, in or near its gap, at the core or in the crystal. The core's are given only within the window in which the clean core stays neutral, as judged by the clean array's bands and by opening a bond to trap two carriers, with like trials of one.", "r²SCAN": {"crystal's_gap": 1.26, "in_the_perfect_crystal": "none found", "window": [0.01, 1.19], "at_the_core": "none found", "binding_eV_with_the_Fermi_level_at_the_window's_ends": [1.11, 1.11]}, "HSE06": {"crystal's_gap": 2.54, "in_the_perfect_crystal": "none found", "window": [0.03, 2.46], "at_the_core": "none found", "binding_eV_with_the_Fermi_level_at_the_window's_ends": [1.12, 1.12]}}, "by_place": {"about": "r²SCAN's binding at each unlike place that it relaxed, with the charge +1 there and in the perfect crystal.", "columns": ["x from the core's middle (Å)", "y", "the clean site's volume (% over the crystal's)", "nearest atoms", "binding (eV)"], "rows": [[-2.0, 0.8, -1.4, "2 O + 1 Zn at 2.04–2.45 Å", 1.11], [-1.6, -0.2, -1.5, "2 O at 2.02 Å", 1.08], [-0.7, -1.6, -0.6, "2 O + 2 Zn at 2.02–2.50 Å", 1.07], [1.8, -1.5, -1.2, "2 O + 1 Zn at 2.05–2.45 Å", 0.86]]}, "structures_in_r²SCAN": {"about": "Of the main states. Atoms are given in Å from the guest, with z along the line, and at the core y normal to (0001). The crystal's nearest neighbours are 1.97 Å apart. An interstitial's clean site is the six nearest atoms of the clean cell. A Löwdin charge depends on its basis, and suits only a comparison of the two places.", "clean_core": {"period_ang": 3.24, "in_6.47_ang_of_line": {"rings_of_3_4_5_or_7_atoms": {}, "atoms_without_their_four_usual_neighbours": {}}, "shortest_and_longest_bonds_ang": {"Zn–O": [1.96, 2.06]}, "least_and_greatest_bond_angle_deg": [88, 132]}, "at_the_core": {"ang_from_the_core's_middle": 2.1, "clean_site's_Voronoi_volume_percent_over_the_crystal's": -1.4, "electron's_potential_energy_at_the_clean_site_over_the_far_atoms'_eV": -0.05, "nearest_atoms": "2 O + 1 Zn at 2.04–2.45 Å", "host_atoms_that_moved_over_0.3_bonds": 3, "Lowdin_charge_e": 0.55, "moment_added_to_the_cell_muB": 0.0, "charge_correction_eV": 0.08, "atoms": ["Ag 0.00 0.00 0.00", "O -0.31 0.00 2.01", "O 0.06 0.53 -2.07", "Zn 1.57 1.45 -1.20", "Zn 0.09 -2.42 -0.79", "Zn -1.87 1.00 -1.61", "O -2.77 0.28 0.07", "O 1.03 -2.43 0.92", "Zn -2.03 0.93 1.82", "Zn -0.04 -1.87 2.54", "O -1.82 -2.39 -1.10", "O 3.01 0.25 -1.16", "Zn -2.74 -1.69 0.51", "O 1.06 3.10 -0.48", "Zn 1.00 0.84 3.12", "O 2.74 0.23 2.20"]}, "in_the_perfect_crystal": {"nearest_atoms": "5 O + 3 Zn at 2.12–2.62 Å", "host_atoms_that_moved_over_0.3_bonds": 2, "Lowdin_charge_e": 0.59, "moment_added_to_the_cell_muB": 0.0, "charge_correction_eV": 0.09, "atoms": ["Ag 0.00 0.00 0.00", "O -1.06 1.84 0.00", "Zn -1.22 -2.06 0.00", "O -0.10 -1.74 -1.65", "O -0.10 -1.74 1.65", "O 1.73 1.03 -1.64", "O 1.73 1.03 1.64", "Zn -0.10 1.91 -1.78", "Zn -0.10 1.91 1.79", "Zn 1.81 -1.00 -1.67", "Zn 1.81 -1.00 1.67", "O 2.67 -1.59 0.00", "Zn 2.68 1.69 0.00", "Zn -3.00 1.77 0.00", "Zn -1.05 -0.96 -3.22", "Zn -1.05 -0.96 3.22"]}}, "run_times": ["r²SCAN relaxation of the host alone in the dipole's cell, with a search for lower electronic states, in our DFT code (576 atoms): 30 s on one H100.", "a search of a defect's sites and shapes, with the learned potential PET-MAD, 2 runs (576 atoms): 559 to 1,188 s each on 16 vCPUs (AMD EPYC 9755).", "r²SCAN relaxation of the defect in the dipole's cell, with a search for lower electronic states, in our DFT code, 9 runs (577 atoms): 38 to 166 s each on one H100.", "relaxations with a learned potential, and not DFT, 10 runs (577 atoms): 16 to 33 s each on one shared H100.", "r²SCAN relaxation of the host after the guest has left, in the dipole's cell, with a search for lower electronic states, in our DFT code, 2 runs (576 atoms): 33 to 37 s each on one H100.", "HSE06 single point of the defect in the dipole's cell, with a search for lower electronic states, in our DFT code (577 atoms): 69 s on one H100.", "HSE06 single point of the host alone in the dipole's cell, with a search for lower electronic states, in our DFT code (576 atoms): 65 s on one H100.", "r²SCAN relaxation of carriers that the clean core traps, in the dipole's cell, with a search for lower electronic states, in our DFT code, 4 runs (576 atoms): 35 to 72 s each on one H100.", "dielectric-dependent r²SCAN hybrid single point of the defect in the dipole's cell, with a search for lower electronic states, in our DFT code (577 atoms): 86 s on one H100.", "dielectric-dependent r²SCAN hybrid single point of the host alone in the dipole's cell, with a search for lower electronic states, in our DFT code (576 atoms): 84 s on one H100.", "r²SCAN relaxation of the host alone in the perfect supercell, with a search for lower electronic states, in our DFT code (576 atoms): 26 s on one H100.", "r²SCAN relaxation of the defect in the perfect supercell, with a search for lower electronic states, in our DFT code, 9 runs (577 atoms): 35 to 54 s each on one H100.", "HSE06 single point of the defect in the perfect supercell, with a search for lower electronic states, in our DFT code (577 atoms): 66 s on one H100.", "HSE06 single point of the host alone in the perfect supercell, with a search for lower electronic states, in our DFT code (576 atoms): 68 s on one H100.", "dielectric-dependent r²SCAN hybrid single point of the defect in the perfect supercell, with a search for lower electronic states, in our DFT code (577 atoms): 84 s on one H100.", "dielectric-dependent r²SCAN hybrid single point of the host alone in the perfect supercell, with a search for lower electronic states, in our DFT code (576 atoms): 78 s on one H100."]}